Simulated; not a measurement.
{"formula": "ZrFe10Si2", "space_group": "Immm", "property": "Bader charges", "method": {"name": "r²SCAN, with Bader's analysis of the density", "program": "our DFT code", "known_error": "In our tests on over 100 crystals, our DFT code's and VASP's mean charges of an element differed by 0.01 e in the median, and by about 0.3 e at most, in perchlorates, where our DFT code's match a calculation with all the electrons."}, "notes": ["Sites are numbered by element in the order of the structure's list, and are given only where an element's atoms differ by 0.05 e or more.", "A Bader charge is not an oxidation state: in a salt it's usually smaller, and in an alloy it also counts how the atoms share the space.", "Our own script averages the atoms' charges, and gives any maximum of the density on a bond between two like atoms of a non-metal or metalloid to those atoms.", "Electrons between the atoms, as in an electride, count as an atom's unless the density has a maximum there.", "The remaining notes are on the crystal's structure and ground state.", "r²SCAN puts the magnetic metals Cr, Fe and Co too low in energy beside many of their compounds, so one that has been made can seem unstable, most of all where that element is among its competing phases.", "r²SCAN can give a metal moments that are too large, or that the real one lacks, and can choose the wrong order."], "structure": {"cell": {"a": 4.745, "b": 8.249, "c": 8.304}, "sites": [["Zr", "2a", 0, 0, 0], ["Fe", "4g", 0, 0.3535, 0], ["Fe", "4h", 0, 0.2977, 0.5], ["Fe", "4i", 0, 0, 0.3583], ["Fe", "8k", 0.25, 0.25, 0.25], ["Si", "4j", 0.5, 0, 0.229]], "relaxed_in": "r²SCAN", "starting_structure": "a calculated one, made by putting other elements into a structure from the Materials Project or the Crystallography Open Database and relaxing it with the learned potential PET-OMat"}, "values": {"mean_charges_e": {"Zr": 1.63, "Fe": -0.06, "Si": -0.53}, "charges_of_unlike_sites_e": {"Fe1": 0.09, "Fe2": -0.1, "Fe3": 0.14, "Fe4": -0.2}, "mean_basin_volumes_Å3": {"Zr": 13.8, "Fe": 12.0, "Si": 14.4}}, "ground_state": {"method": "r²SCAN", "program": "our DFT code", "energy_above_hull_meV_per_atom": 37, "magnetic_order": "ferrimagnetic"}, "run_times": {"this_property": ["Our DFT code, r²SCAN single point with Bader charges (13 atoms, 540 k-points, spin-polarised): 78 s on 16 vCPUs (Intel Xeon)."]}}